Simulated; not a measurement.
{"formula": "CsCrCl3", "space_group": "C2/c", "property": "band gap", "method": {"name": "HSE06, without phonons or spin–orbit coupling", "program": "dft", "known_error": "In our tests on 44 magnetic insulators of 3d metals, HSE06 missed the measured gap, mostly an edge of absorption, by 0.7 eV on average, and was usually too wide."}, "notes": ["HSE06's band edges were sought on its k-mesh, at points where the ground state's bands lie at or near their edges, and where its own levels pointed to a narrower gap. So a place that symmetry doesn't fix is usually taken from those bands, and is only rough.", "Excitations within a partly filled d shell can absorb light far below this gap.", "Coordinates of k are in the reciprocal axes of the conventional cell.", "The remaining notes are on the crystal's structure and ground state.", "r²SCAN+U+rVV10 can choose the wrong magnetic order, or give one to a crystal that really has none.", "With a U, an order of the d orbitals can distort a crystal far more than it really does."], "structure": {"cell": {"a": 7.249, "b": 12.277, "c": 6.157, "beta": 92.75}, "sites": [["Cs", "4e", 0, 0.3367, 0.25], ["Cr", "4a", 0, 0, 0], ["Cl", "4e", 0, 0.8464, 0.25], ["Cl", "8f", 0.2431, 0.0842, 0.2181]], "relaxed_in": "r²SCAN+U+rVV10 (U = 1 eV on Cr)", "starting_structure": "a calculated one from the Materials Project"}, "values": {"band_gap_eV": 3.23, "gap_type": "indirect", "valence_top_at": "zone-boundary point k = (0, 0, 0.5)", "conduction_bottom_at": "zone-boundary point k = (0.5, 0.5, 0)", "least_direct_gap_eV": 3.27, "least_direct_gap_at": "near k = (0.42, 0.58, 0.24)", "sizes_of_the_largest_moments_within_atomic_spheres_μB": {"Cr": 3.43}}, "measured": ["Measured on CsCrCl3 (phase not stated): ordered moment 3.2 μB (for Cr, neutron diffraction)."], "ground_state": {"method": "r²SCAN+U+rVV10", "program": "dft", "energy_above_hull_meV_per_atom": 0, "band_gap_eV": 1.57, "magnetic_order": "antiferromagnetic"}, "notes_on_the_results": {"notes": ["The remaining notes are on the crystal's structure and ground state.", "The crystal's relaxation began in space group P6_3/mmc with 10 atoms in the primitive cell, and didn't keep that symmetry."]}, "run_times": {"this_property": ["HSE06 single point with band energies (10 atoms, 36 k-points, bands at 7 k-points, spin-polarised): 35 s on 16 vCPUs (AMD EPYC)."]}}